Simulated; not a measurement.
{"formula": "V2AlC", "space_group": "P6_3/mmc", "property": "the bulk modulus, at the volume where the RPA's energy is least", "method": {"name": "the RPA on the bulk modulus, starting from the crystal as relaxed in r²SCAN", "program": "VASP 6.6.1; our DFT code", "by_quantity": ["bulk modulus: RPA"], "in_general": "Exact exchange plus correlation in the random-phase approximation (RPA), on r²SCAN's orbitals, at five volumes, without vibrations. The ground state's own method gives the curve's shape. Against measurements listed by Goldzak et al. (2022) and Levämäki et al. (2014), it missed on average by 2% for seven simple insulators, 4% for ten nonmagnetic transition metals and 7% for five soft metals. r²SCAN missed by 3, 8 and 6%. VASP gives the exchange and correlation energies, or our DFT code for a soft metal, and in a check the other repeats them. Our own scripts choose the cells, combine and extrapolate the runs, and fit the curve.", "caveats": ["The correlation of the outer core of aluminium is left out. In our earlier tests, on PBE's orbitals, that left the volume too large by 0.7% in AlP, 1.1% in AlN and 2.5% in AlAs, and the error allows for it.", "The error is judged from the energies' scatter and their changes with the settings, and from the error of the volume, on which a modulus depends steeply. It leaves out the RPA's own error."]}, "notes": ["VASP calculated the energy by the RPA, with exact exchange, on r²SCAN's orbitals, at 9.68, 10.70, 11.82, 13.06 and 14.44 Å³ per atom. The cell's shape changes as it does under a slight pressure in r²SCAN. At each volume, r²SCAN relaxed the atoms.", "The correlation of the outer core of aluminium is left out. In our earlier tests, on PBE's orbitals, that left the volume too large by 0.7% in AlP, 1.1% in AlN and 2.5% in AlAs, and the error allows for it.", "The error is judged from the energies' scatter and their changes with the settings, and from the error of the volume, on which a modulus depends steeply. It leaves out the RPA's own error. The calculations went as far as 72 k-points."], "structure": {"cell": {"a": 2.885, "c": 13.116}, "sites": [["V", "4f", "1/3", "2/3", 0.5856], ["Al", "2c", "1/3", "2/3", 0.25], ["C", "2a", 0, 0, 0]], "relaxed_in": "r²SCAN", "starting_structure": "a calculated one from the Materials Project"}, "values": {"bulk_modulus_by_the_RPA_in_GPa": 168}, "notes_on_the_results": {"notes": ["Bulk modulus by the RPA: 168 ± 15 GPa, at zero pressure and without vibrations. That is at 12.07 Å³ per atom, where its energy is least.", "From the same cells r²SCAN gives 186 GPa, at its own 11.82 Å³ per atom, and 169 at the RPA's volume.", "At those volumes the RPA's energy lies 368, 101, 0, 38 and 169 meV per atom above the lowest of them, and r²SCAN's figures are 320, 74, 0, 63 and 230.", "r²SCAN's curve is scaled and tilted to fit the RPA's energies, which scatter about it by 1.9 meV per atom. The symmetry is kept, so nothing here tests whether the crystal is stable."], "on_the_method": {"uncertainty_of_the_calculation": {"bulk modulus": "14 GPa"}}}, "run_times": {"this_calculation": ["Our DFT code, r²SCAN relaxation in a fixed cell, 7 runs (8 atoms, 1,156 k-points): from 6 s (1 step) to 32 s (3 steps) on 16 vCPUs, summing to 1.8 min."]}}